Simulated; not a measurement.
{"formula": "DyPt2Ge2", "space_group": "I4/mmm", "property": "relaxed structure and formation energy", "method": {"name": "r²SCAN", "program": "our DFT code", "known_error": "On compounds of trivalent lanthanides with 4f in the core in our tests, it missed measured volumes by 1.5% and five formation enthalpies by 0.1 eV per atom on average. Its competing phases and elements may have used any of our builds. Put on one zero, their energies agreed within 0.13 meV per atom in nine of ten, but about one magnetic run in fifty ended in another state."}, "notes": ["A learned potential took the relaxation's first steps, and DFT finished it. No distortion of lower symmetry was looked for, except any that an order of spins or orbitals brings, so the crystal may be unstable against one.", "The values with spin–orbit coupling rest on a further run, with no atom moved. All the others leave it out. In our tests on six compounds, our DFT code and VASP differed by 0.01 eV per atom on average in the coupling's effect on the formation energy. The coupling's change in the states at the Fermi level is from a coarse mesh of k-points, which in our tests left it up to 0.06 per eV per atom off.", "The hull is built from a list of measured and predicted phases of these elements, in the same method. Most of those were relaxed by a learned potential and then loosely by DFT, which in a few left the potential's cell as it was.", "The states at the Fermi level are averaged over about 0.1 eV.", "The formation energy is relative to hcp Dy (taken without spin, though weak 5d moments would lower that metal by about 20 meV per atom in r²SCAN with 4f frozen), fcc Pt and diamond Ge.", "A real form can lie above another if it is made at high pressure or temperature. DFT can also misrank two forms, as r²SCAN puts rutile above anatase, and hcp Co above bcc.", "Dy is calculated as trivalent, with its 4f electrons held in the core, so their moment and levels are left out. Its PAW file is pslibrary's, regenerated with an added f projector that was set by agreement with VASP.", "Holding 4f in the core leaves false steps in formation energy from one lanthanide to the next. The energy above the hull mostly cancels these steps. A frozen 4f shell overstates the lanthanides' contraction.", "Its values with spin–orbit coupling are our DFT code's without it, plus the changes that VASP finds in r²SCAN, since our DFT code can't add it with our PAW files that hold 4f electrons in the core."], "structure": {"cell": {"a": 4.33, "c": 9.825}, "sites": [["Dy", "2a", 0, 0, 0], ["Pt", "4d", 0, 0.5, 0.25], ["Ge", "4e", 0, 0, 0.3766]], "relaxed_in": "r²SCAN", "before_relaxation": {"source": "a calculated one from the Materials Project", "space_group": "I4/mmm", "cell": {"a": 4.386, "c": 9.861}, "sites": [["Dy", "2a", 0, 0, 0], ["Pt", "4d", 0, 0.5, 0.25], ["Ge", "4e", 0, 0, 0.3756]]}}, "values": {"formation_energy_eV_per_atom": -0.863, "energy_above_hull_meV_per_atom": 89, "band_gap_eV": 0.0, "states_at_fermi_level_per_eV_per_atom": 0.47, "unenhanced_sommerfeld_coefficient_mJ_per_K2_per_mol_of_atoms": 1.12, "density_g_per_cm3": 12.58, "volume_Å3_per_atom": 18.42, "magnetic_order_without_4f_moments": "none", "formation_energy_with_spin_orbit_eV_per_atom": -0.836, "band_gap_with_spin_orbit_eV": 0.0, "states_at_fermi_level_with_spin_orbit_per_eV_per_atom": 0.48, "dimensions_of_bonding": 3, "is_polar": false, "nearest_neighbours_Å": {"Ge–Ge": 2.42, "Pt–Ge": 2.5, "Dy–Pt": 3.27}, "neighbours": {"Dy": "8 Pt at 3.27 Å and 8 Ge at 3.29 Å [2 more Ge at 3.70 Å]", "Pt": "4 Ge at 2.50 Å, 4 Pt at 3.06 Å and 4 Dy at 3.27 Å", "Ge": "1 Ge at 2.42 Å, 4 Pt at 2.50 Å and 4 Dy at 3.29 Å [1 more Dy at 3.70 Å]"}, "lowest_mixture_of_other_formulas": [{"formula": "DyPtGe", "space_group": "Pmmn", "share_of_atoms": 0.6, "formation_energy_eV_per_atom": -1.253, "structure_is_by_analogy": true}, {"formula": "PtGe", "space_group": "Pnma", "share_of_atoms": 0.4, "formation_energy_eV_per_atom": -0.471, "structure_is_from": "the Materials Project"}], "energy_above_that_mixture_meV_per_atom": 77}, "notes_on_the_results": {"notes": ["The crystal lies 89 meV per atom above another structure of this formula, one built by analogy with a form of LaPt₂Ge₂, in space group P2_1/c. That structure has a formation energy of −0.952 eV per atom and 18.4 Å³ per atom, and is listed with 20 atoms in its primitive cell. On its own mesh of k-points, that structure's gap is zero in r²SCAN.", "The DyPtGe in the mixture lies 8 meV per atom below a measured form, which is in space group Pnma (COD 1521737).", "The relaxed crystal is itself among the listed phases, one from the Materials Project, and the Materials Project or the COD lists a sample in its space group.", "No lower state came from starting with parallel spins."]}, "run_times": {"relaxation_and_ground_state": ["The learned potential PET-OMat, first guess at the structure, which DFT may not use (5 atoms): 8 s on 4 vCPUs (AMD EPYC).", "Our DFT code, r²SCAN single point, 5 runs (5 atoms): from 7 s (400 k-points, light settings) to 12 s (972 k-points) on 4 vCPUs (AMD EPYC), summing to 47 s.", "Our DFT code, r²SCAN relaxation, 2 runs (5 atoms): 10 s (400 k-points, 5 steps) and 18 s (972 k-points, 4 steps) on 4 vCPUs (AMD EPYC).", "Our DFT code, r²SCAN single point with band energies (5 atoms, 512 k-points, bands at 210 k-points): 17 s on 4 vCPUs (AMD EPYC)."]}}